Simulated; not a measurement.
{"formula": "Cr2ZrSbO8", "space_group": "Cmmm", "property": "orbital make-up of the electronic states", "method": {"name": "r²SCAN+U (U = 1 eV on Cr), with Löwdin's projections of the states", "program": "our DFT code", "known_error": "In our tests on eleven compounds of Cr to Ni, VASP's U, which acts on other orbitals than our DFT code's, gave the d states 1 to 9 points more of the valence edge, in one made the lowest empty state another band's, and moved the d states' centre up by up to 0.4 eV and the anion's p down by up to 0.6 in the five where those were compared, while another choice of orbitals often changes a share by 10 to 60% of itself."}, "notes": ["Our DFT code projects the states on free atoms' orbitals, made orthogonal by Löwdin's method, and our own script averages over energy, so counts and shares are approximate.", "A shell's centre is the mean energy of the middle 80% of its filled states, over all its element's atoms, and its marks are the means around their 10% and 90% points. Its count includes its share of the bonds, so a formally empty shell has one too.", "What a shell has below the lowest energy that is counted, as in the 2s bands of N, O and F, is left out, so its count can be short.", "Energies are from the Fermi level, and states are counted down to −12 eV, or −17 for Sb 5s. A shell may have gaps between its marks, so its centre is a mean and needn't be a level. Weight in a distant band can pull a mark far out, and the centre too.", "The U lowers the filled states of the shell that it acts on and raises the empty ones, so these figures depend on its size.", "Densities of states are of both spins, and are converged to about 5%, except beside narrow peaks and in dips. Those at the Fermi level are averaged over about 0.1 eV, so beside a steep edge they take in its tail.", "The rest of the states lies in shells that aren't named, such as most elements' outer s, or in no orbital, as between the atoms. Most metals' empty p shells aren't projected on, so their neighbours' counts and shares take in part of that weight.", "These states are calculated without spin–orbit coupling, which would split Sb 5p.", "The remaining notes are on the crystal's structure and ground state.", "r²SCAN+U can choose the wrong magnetic order, or give one to a crystal that really has none."], "caution": "The crystal's structure or ground state is in some doubt; see the notes after the results.", "structure": {"cell": {"a": 6.519, "b": 6.518, "c": 6.215}, "sites": [["Cr", "4k", 0, 0, 0.25], ["Zr", "2b", 0.5, 0, 0], ["Sb", "2c", 0.5, 0, 0.5], ["O", "4g", 0.1821, 0, 0], ["O", "4h", 0.1932, 0, 0.5], ["O", "8n", 0, 0.2993, 0.2608]], "relaxed_in": "r²SCAN+U (U = 1 eV on Cr)", "starting_structure": "a calculated one from the Alexandria database"}, "values": {"filled_shells": {"Cr 3d": {"electrons_per_atom": 4.0, "centre_eV": -2.68, "lower_mark_eV": -5.4, "upper_mark_eV": -0.5}, "Zr 4d": {"electrons_per_atom": 1.7, "centre_eV": -4.27, "lower_mark_eV": -6.2, "upper_mark_eV": -1.9}, "Sb 5s": {"electrons_per_atom": 0.7, "centre_eV": -9.0, "lower_mark_eV": -9.3, "upper_mark_eV": -6.3}, "Sb 5p": {"electrons_per_atom": 1.0, "centre_eV": -5.72, "lower_mark_eV": -6.7, "upper_mark_eV": -3.2}, "O 2p": {"electrons_per_atom": 5.0, "centre_eV": -3.37, "lower_mark_eV": -5.9, "upper_mark_eV": -1.4}}, "states_at_the_fermi_level_per_eV_per_atom": 0.3, "mean_states_per_eV_per_atom_in_ranges_from_the_fermi_level": {"−1.5 to 0 eV": 0.43, "−0.3 to 0 eV": 0.26, "0 to 0.3 eV": 0.22, "0 to 1.5 eV": 0.056}, "shares_at_the_fermi_level_percent": {"O 2p": 48, "Cr 3d": 46, "Zr 4d": 2, "the rest": 4}, "states_at_the_fermi_level_per_eV_per_atom_of_its_element": {"Cr 3d": 0.81, "Zr 4d": 0.066, "Sb 5s": 0.004, "Sb 5p": 0.015, "O 2p": 0.21}}, "ground_state": {"method": "r²SCAN+U", "program": "our DFT code", "energy_above_hull_meV_per_atom": 90, "magnetic_order": "ferromagnetic"}, "notes_on_the_results": {"notes": ["Within 1.5 eV of the Fermi level the density of states, per eV and atom and averaged over about 0.1 eV, is highest (0.95) at the lower end of that range. Within 1.5 eV of the Fermi level it is lowest (0.000) at +1.20 eV.", "The remaining notes are on the crystal's structure and ground state.", "The electrons with a U may settle in several states, and this is the lowest that a search found in this cell.", "The ground state's Fermi level lies about 0.6 eV below a gap of about 1.3 eV, with 1 hole between them for every 12 atoms.", "The crystal comes out as a metal with its U, which suits insulators: a U favours moments, and an order of charges or orbitals that would open a gap can be missed."]}, "run_times": {"this_property": ["Our DFT code, r²SCAN+U single point with density of states (12 atoms, 384 k-points, 2,156-point k-mesh for the density of states, spin-polarised): 49 s on 16 vCPUs (AMD EPYC)."]}}